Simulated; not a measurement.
{"formula": "KBa4Bi3O", "space_group": "I4/mcm", "property": "lattice thermal conductivity", "of": {"temperature_K": 600}, "method": {"name": "the phonons' Boltzmann equation with three-phonon, four-phonon and isotope scattering, and wave-like tunnelling between branches, on forces from r²SCAN+rVV10", "program": "The DFT code, phono3py 4.13 and FourPhonon 1.3, with our own scripts for the force constants", "known_error": "In our tests near 300 K, some in PBEsol, crystals that were too anharmonic for this method or had imaginary modes came out at 0.3 to 4 times the measured value."}, "notes": ["An element's sites are numbered in the order in which the structure lists them.", "Wavevectors q are in the reciprocal axes of the conventional cell.", "The vibrations are calculated without spin–orbit coupling, which can shift them with such heavy atoms.", "The remaining notes are on the crystal's structure and ground state.", "Without spin–orbit coupling, the gap in r²SCAN+rVV10 of a compound of Pb, Bi or Po can be far wider than the real one, as it is in PbTe and Bi₂Te₃.", "With spin–orbit coupling a gap in r²SCAN+rVV10 is usually too narrow, so it needn't be nearer the real one than the gap without."], "caution": "Some of these results are doubtful; see the notes after them.", "structure": {"cell": {"a": 8.984, "c": 16.712}, "sites": [["K", "4c", 0, 0, 0], ["Ba", "16l", 0.1563, 0.6563, 0.1555], ["Bi", "4a", 0, 0, 0.25], ["Bi", "8h", 0.3794, 0.8794, 0], ["O", "4b", 0, 0.5, 0.25]], "relaxed_in": "r²SCAN+rVV10", "starting_structure": "a measured one from the Crystallography Open Database"}, "values": {"conductivity_W_per_m_K": null}, "ground_state": {"method": "r²SCAN+rVV10", "program": "dft", "energy_above_hull_meV_per_atom": 0, "magnetic_order": "none"}, "notes_on_the_results": {"notes": ["The conductivity isn't settled, since in displacements as large as thermal motion's at 600 K the cubic forces are 30.4% of the harmonic ones, and we trust force constants of the lattice at rest only up to 30%. Its phonons' widths are on average 4.7% of their frequencies. The fitted force constants give no imaginary phonon.", "The solution itself came to 0.52 W/(m K), as a mean over directions. That and the figures below may be far off, and count as no values. In our tests, crystals that were too anharmonic mostly came out at 0.4 to 0.9 times their measured conductivities, but CuI at 4 times. The force constants were fitted to the forces in 66 randomly displaced supercells, with Born charges found by perturbation theory with r²SCAN.", "By direction, the solution came to 0.51 W/(m K) in the plane of a and b, and 0.53 along c.", "The heat capacity is 1.10 MJ/(m³ K). In displacements as large as classical thermal motion's, the cubic forces are 30% of the harmonic ones. The strongest bonds set that figure, which says little of a loosely held atom. Over all the modes, most of which carry little heat, the phonons' widths are on average 4.7% of their frequencies, and would be 2.5% without four-phonon scattering. Four-phonon collisions make 20% of the scattering of those that carry the heat.", "Half of the heat is carried by phonons below 23 cm⁻¹, and nine tenths below 80, in a spectrum that reaches 322 and whose widest gap runs from 142 to 266. Half is carried by free paths of over 14 nm, in modes that hold 0.78% of the heat capacity. Half is carried by phonons that are faster than 1.6 km/s, and half by those that live longer than 8.0 ps. These medians follow whichever modes still carry the heat, so more scattering can raise them.", "By frequency, in steps of 50 cm⁻¹ from zero, the shares of the heat are 84, 9, 2, 0, 0 and 4%, with 2% above 300. By branch, counted from the lowest at each wavevector, the first 6 carry 24, 26, 24, 2, 1 and 1%, and the other 48 together 21%.", "These are the 8 modes with the largest shares of the heat on this mesh of 490 wavevectors, each with its number of equivalent wavevectors, its frequency, speed and lifetime, and their joint share: branch 3 at q = (1/7, 0, 1/5), ×8, 19 cm⁻¹, 2.8 km/s, 15 ps, 4.5%; branch 3 at q = (1/7, 0, 0), ×4, 15 cm⁻¹, 2.8 km/s, 20 ps, 4.1%; branch 3 at q = (0, 0, 1/5), ×2, 11 cm⁻¹, 2.7 km/s, 52 ps, 3.2%; branch 2 at q = (1/7, 0, 0), ×4, 10 cm⁻¹, 1.8 km/s, 40 ps, 3.1%; branch 1 at q = (1/7, 0, 1/5), ×8, 11 cm⁻¹, 1.6 km/s, 29 ps, 2.9%; branch 2 at q = (1/7, 0, 1/5), ×8, 11 cm⁻¹, 1.7 km/s, 25 ps, 2.8%; branch 1 at q = (1/7, 0, 0), ×4, 8 cm⁻¹, 1.6 km/s, 38 ps, 2.4%; branch 3 at q = (1/7, 1/7, 1/5), ×8, 24 cm⁻¹, 2.7 km/s, 8.2 ps, 2.0%. The modes nearest Γ also stand for the longer waves that the mesh misses, so their shares, and those of the lowest frequencies, depend on the mesh. The four-phonon rates are sampled at random, so the lifetime and share of a mode that is scattered mostly that way can be far off.", "It would be 51% higher without four-phonon scattering, the same with one isotope of each element, and the same by relaxation times, which treat every collision as resisting the flow. The rise without four-phonon scattering is more than those collisions' share suggests, partly since it rests on modes with little other scattering, which are sampled coarsely. Tunnelling between modes gives 21% of it, or 0.11 W/(m K), which is left out of the shares of the heat above. Our own correction for the longest sound waves, which phono3py's mesh samples poorly, gives 11% of the conductivity. In grains of 100 nm, whose walls scatter every phonon, it is 0.43 W/(m K), or 83% as much. That includes 0.11 W/(m K) of tunnelling, which was calculated again with the walls' scattering added to the modes' widths. Of the heat in those grains, tunnelling aside, half is carried below 27 cm⁻¹ and nine tenths below 92, and the lowest three branches carry 69%. Tunnelling isn't calculated again for the mean values without four-phonon scattering and with one isotope of each element, but is held at 0.11 W/(m K).", "By the fitted force constants, the lowest optical mode at Γ is 41 cm⁻¹, moving the atoms mostly perpendicular to c, with 73% of its kinetic energy on Bi (71% on Bi2) and 25% on Ba; and the lowest mode of the waves that double the cell, at q = (1/2, 0, 1/2), is 31 cm⁻¹, with 57% of its kinetic energy on Bi (35% on Bi2 and 22% on Bi1) and 40% on Ba. Under 40 cm⁻¹ the fit can be off by tens of cm⁻¹, and can hide a weak instability. A mode can be low because its atoms are heavy, so these shares needn't show which atom is held most loosely.", "At 600 K its phonons are strongly damped. Heat then also shifts their frequencies, which is left out, and can change the value by a third or more.", "A separate calculation of its harmonic spectrum, by frozen waves, found no imaginary mode at its own wavevectors."]}, "run_times": {"this_property": ["Drawing of randomly displaced supercells: 1 s on 4 vCPUs (AMD EPYC).", "r²SCAN+rVV10 single point, 70 runs: from 10 s (54 atoms, 2 k-points) to 2.0 min (90 atoms, 12 k-points) on 16 vCPUs (AMD EPYC), summing to 30 min.", "r²SCAN DFPT permittivity and Born charges with their ground state (18 atoms, 32 k-points, further k-points of its own for the field's response): 79 s on 16 vCPUs (AMD EPYC).", "phono3py and FourPhonon, phonon Boltzmann transport with three-phonon scattering and randomly sampled four-phonon processes, after a fit of force constants to given forces (18 atoms, 490 three-phonon q-points): 5.7 min on 16 vCPUs (AMD EPYC).", "Together these used 10 vCPU-hours."]}}